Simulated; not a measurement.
{"material": "amorphous Hf₀.₉Y₀.₁O₁.₉₅ on 4H-SiC", "family": "amorphous insulators on GaN and silicon carbide", "design": {"channel": "4H-SiC", "host": "Hf", "guest": "Y", "share": 0.1, "nitrogen": 0}, "what": "one periodic stack of amorphous Hf₀.₉Y₀.₁O₁.₉₅ and 4H-SiC(0001), with two interfaces", "formula": "Hf32Y4C120H24O82Si120", "method": "Quenched from the melt with the learned potential PET-MAD, and partly relaxed in r²SCAN with the channel's inner planes held. The barriers use this stack's line-up, HSE06 edges for the channel, and dielectric-dependent PBE0 edges for the vibrating glass. The channel is two mirrored halves, whose backs are capped with hydrogen and face each other across a gap.", "check_against_measurements": {"summary": "Barriers for holes were compared with 18 photoemission values from three groups, mostly of simple oxides on GaN. A change of insulator within one group's values was 0.63 eV off, against 1.03 eV for predicting no change, but among the metal oxides alone it was hardly better than predicting no change. Barriers for electrons failed the same check (1.6 eV off, no better than no change), and oxynitrides, the interface's own dipole and the other properties are unchecked.", "properties": {"barrier for holes": {"bar": "missed, with an error in a change of 0.63 eV, where 0.5 was allowed and predicting no change gives 1.03", "least_change_taken_as_resolved": "0.65 eV"}}, "failed": {"barrier for electrons": "an error in a change of 1.63 eV, against a bar of 0.50 and 1.60 for predicting no change"}}, "known_limit": "Against 12 measured cases on GaN and SiC, ten of this method's conduction edges were within about 0.8 eV, as often high as low. MgO's was about 3 eV too low, and that of an oxide of Al and Ti 1.5 eV too high. So a change in the barrier for electrons between insulators was no better than predicting none.", "caveats": ["By our own rule, a cell is partly crystallised if its cations' strongest Bragg peak is over half a perfect crystal's. Glassy ones have 0.15 to 0.4 of it, and some lie between.", "The hybrid's gaps of these glasses can miss those of real films by about 2 eV either way. Silica's is 9.9 eV against a measured 8.9 (Afanas'ev and Stesmans, 2000), and MgO's barriers on GaN are 2.3 eV for holes and 0.1 for electrons, against a measured 1.2 and 2.8 (Supardan and colleagues, 2019)."], "against_photoemission": "This very pair wasn't compared. In the check's HfO₂ on 4H-SiC, the insulator's conduction edge over the channel's valence edge is 0.23 eV above one group's measured value, and the barrier for holes is 0.57 eV above one group's measured value. This design may miss by another amount.", "quench_ps": 13.8, "partly_crystallised": false, "strongest_bragg_peak_of_the_cations": 0.42, "barriers_ev": {"electrons": 0.933, "holes": 2.1}, "r2scan_gap_at_one_k_point_ev": 2.723, "largest_force_left_ev_angstrom": 0.316, "structure_from_learned_potential": {"lattice_angstrom": [[9.228, 5.328, 0.0], [-9.228, 5.328, 0.0], [0.0, 0.0, 46.723]], "sites_fractional": [["Si", 0.003, 0.5009, 0.5855], ["Si", 0.1657, 0.8346, 0.5871], ["Si", 0.9984, 0.9991, 0.5878], ["Si", 0.1647, 0.3345, 0.5868], ["Si", 0.3345, 0.6718, 0.5884], ["Si", 0.334, 0.1726, 0.5866], ["Si", 0.5008, 0.5057, 0.587], ["Si", 0.6677, 0.8357, 0.5862], ["Si", 0.4996, 0.0046, 0.5867], ["Si", 0.6692, 0.3381, 0.5855], ["Si", 0.833, 0.6689, 0.5862], ["Si", 0.8329, 0.1689, 0.5863], ["C", 0.1694, 0.6701, 0.5732], ["C", 0.332, 0.0037, 0.5738], ["C", 0.1654, 0.1679, 0.574], ["C", 0.3322, 0.5032, 0.5742], ["C", 0.4998, 0.8365, 0.5739], ["C", 0.5007, 0.3383, 0.5731], ["C", 0.6659, 0.6683, 0.5728], ["C", 0.8342, 0.002, 0.5735], ["C", 0.6668, 0.1691, 0.5728], ["C", 0.8359, 0.5029, 0.5732], ["C", 0.0006, 0.8353, 0.5731], ["C", 0.0004, 0.3336, 0.5725], ["Si", 0.1676, 0.6675, 0.5328], ["Si", 0.3328, 0.0006, 0.533], ["Si", 0.1661, 0.1665, 0.533], ["Si", 0.3329, 0.5008, 0.5332], ["Si", 0.4995, 0.8336, 0.5331], ["Si", 0.5, 0.3343, 0.5327], ["Si", 0.6663, 0.6667, 0.5326], ["Si", 0.8336, 0.0002, 0.5329], ["Si", 0.6666, 0.1668, 0.5326], ["Si", 0.8339, 0.5006, 0.5326], ["Si", 0.0002, 0.8338, 0.5329], ["Si", 0.0002, 0.3332, 0.5324], ["C", 0.1667, 0.5, 0.5193], ["C", 0.3333, 0.8333, 0.5193], ["C", 0.1667, 1.0, 0.5193], ["C", 0.3333, 0.3333, 0.5193], ["C", 0.5, 0.6667, 0.5193], ["C", 0.5, 0.1667, 0.5193], ["C", 0.6667, 0.5, 0.5193], ["C", 0.8333, 0.8333, 0.5193], ["C", 0.6667, 1.0, 0.5193], ["C", 0.8333, 0.3333, 0.5193], ["C", 0.0, 0.6667, 0.5193], ["C", 0.0, 0.1667, 0.5193], ["Si", 0.1667, 0.5, 0.4787], ["Si", 0.3333, 0.8333, 0.4787], ["Si", 0.1667, 1.0, 0.4787], ["Si", 0.3333, 0.3333, 0.4787], ["Si", 0.5, 0.6667, 0.4787], ["Si", 0.5, 0.1667, 0.4787], ["Si", 0.6667, 0.5, 0.4787], ["Si", 0.8333, 0.8333, 0.4787], ["Si", 0.6667, 1.0, 0.4787], ["Si", 0.8333, 0.3333, 0.4787], ["Si", 0.0, 0.6667, 0.4787], ["Si", 0.0, 0.1667, 0.4787], ["C", 0.1667, 0.6667, 0.4652], ["C", 0.3333, 0.0, 0.4652], ["C", 0.1667, 0.1667, 0.4652], ["C", 0.3333, 0.5, 0.4652], ["C", 0.5, 0.8333, 0.4652], ["C", 0.5, 0.3333, 0.4652], ["C", 0.6667, 0.6667, 0.4652], ["C", 0.8333, 0.0, 0.4652], ["C", 0.6667, 0.1667, 0.4652], ["C", 0.8333, 0.5, 0.4652], ["C", 0.0, 0.8333, 0.4652], ["C", 0.0, 0.3333, 0.4652], ["Si", 0.1667, 0.6667, 0.4248], ["Si", 0.3333, 0.0, 0.4248], ["Si", 0.1667, 0.1667, 0.4248], ["Si", 0.3333, 0.5, 0.4248], ["Si", 0.5, 0.8333, 0.4248], ["Si", 0.5, 0.3333, 0.4248], ["Si", 0.6667, 0.6667, 0.4248], ["Si", 0.8333, 0.0, 0.4248], ["Si", 0.6667, 0.1667, 0.4248], ["Si", 0.8333, 0.5, 0.4248], ["Si", 0.0, 0.8333, 0.4248], ["Si", 0.0, 0.3333, 0.4248], ["C", 1.0, 0.5, 0.4115], ["C", 0.1667, 0.8333, 0.4115], ["C", 0.0, 0.0, 0.4115], ["C", 0.1667, 0.3333, 0.4115], ["C", 0.3333, 0.6667, 0.4115], ["C", 0.3333, 0.1667, 0.4115], ["C", 0.5, 0.5, 0.4115], ["C", 0.6667, 0.8333, 0.4115], ["C", 0.5, 1.0, 0.4115], ["C", 0.6667, 0.3333, 0.4115], ["C", 0.8333, 0.6667, 0.4115], ["C", 0.8333, 0.1667, 0.4115], ["Si", 1.0, 0.5, 0.371], ["Si", 0.1667, 0.8333, 0.371], ["Si", 0.0, 0.0, 0.371], ["Si", 0.1667, 0.3333, 0.371], ["Si", 0.3333, 0.6667, 0.371], ["Si", 0.3333, 0.1667, 0.371], ["Si", 0.5, 0.5, 0.371], ["Si", 0.6667, 0.8333, 0.371], ["Si", 0.5, 1.0, 0.371], ["Si", 0.6667, 0.3333, 0.371], ["Si", 0.8333, 0.6667, 0.371], ["Si", 0.8333, 0.1667, 0.371], ["C", 0.1667, 0.6667, 0.3575], ["C", 0.3333, 0.0, 0.3575], ["C", 0.1667, 0.1667, 0.3575], ["C", 0.3333, 0.5, 0.3575], ["C", 0.5, 0.8333, 0.3575], ["C", 0.5, 0.3333, 0.3575], ["C", 0.6667, 0.6667, 0.3575], ["C", 0.8333, 0.0, 0.3575], ["C", 0.6667, 0.1667, 0.3575], ["C", 0.8333, 0.5, 0.3575], ["C", 0.0, 0.8333, 0.3575], ["C", 0.0, 0.3333, 0.3575], ["H", 0.1667, 0.6667, 0.3346], ["H", 0.3333, 0.0, 0.3346], ["H", 0.1667, 0.1667, 0.3346], ["H", 0.3333, 0.5, 0.3346], ["H", 0.5, 0.8333, 0.3346], ["H", 0.5, 0.3333, 0.3346], ["H", 0.6667, 0.6667, 0.3346], ["H", 0.8333, 0.0, 0.3346], ["H", 0.6667, 0.1667, 0.3346], ["H", 0.8333, 0.5, 0.3346], ["H", 0.0, 0.8333, 0.3346], ["H", 0.0, 0.3333, 0.3346], ["Si", 0.0048, 0.5085, 0.0002], ["Si", 0.1682, 0.8416, 0.0005], ["Si", 0.9916, 0.9992, 0.9977], ["Si", 0.1676, 0.3382, 0.9974], ["Si", 0.3346, 0.6722, 0.9996], ["Si", 0.3311, 0.1724, 0.9979], ["Si", 0.5049, 0.5029, 0.9986], ["Si", 0.6649, 0.8351, 0.9995], ["Si", 0.5001, 0.0021, 0.0005], ["Si", 0.6637, 0.3327, 0.002], ["Si", 0.8345, 0.6672, 0.0007], ["Si", 0.8357, 0.1748, 0.0006], ["C", 0.1687, 0.6739, 0.0138], ["C", 0.3346, 0.0074, 0.0128], ["C", 0.1621, 0.1681, 0.0112], ["C", 0.3354, 0.5024, 0.0113], ["C", 0.5, 0.8356, 0.0136], ["C", 0.4974, 0.3351, 0.0133], ["C", 0.6673, 0.6688, 0.013], ["C", 0.8314, 0.004, 0.0127], ["C", 0.6672, 0.1684, 0.0142], ["C", 0.8339, 0.5, 0.0138], ["C", 0.9991, 0.8375, 0.0129], ["C", 0.0047, 0.34, 0.0128], ["Si", 0.1671, 0.6681, 0.054], ["Si", 0.3335, 0.0017, 0.0536], ["Si", 0.1656, 0.1669, 0.0529], ["Si", 0.3336, 0.5, 0.053], ["Si", 0.4999, 0.8335, 0.0539], ["Si", 0.4989, 0.3335, 0.0538], ["Si", 0.6663, 0.6667, 0.0537], ["Si", 0.8332, 0.0006, 0.0535], ["Si", 0.6668, 0.1667, 0.0543], ["Si", 0.8337, 0.5, 0.0541], ["Si", 0.9999, 0.8345, 0.0537], ["Si", 0.0015, 0.3345, 0.0536], ["C", 0.1667, 0.5, 0.0672], ["C", 0.3333, 0.8333, 0.0672], ["C", 0.1667, 1.0, 0.0672], ["C", 0.3333, 0.3333, 0.0672], ["C", 0.5, 0.6667, 0.0672], ["C", 0.5, 0.1667, 0.0672], ["C", 0.6667, 0.5, 0.0672], ["C", 0.8333, 0.8333, 0.0672], ["C", 0.6667, 1.0, 0.0672], ["C", 0.8333, 0.3333, 0.0672], ["C", 0.0, 0.6667, 0.0672], ["C", 0.0, 0.1667, 0.0672], ["Si", 0.1667, 0.5, 0.1078], ["Si", 0.3333, 0.8333, 0.1078], ["Si", 0.1667, 1.0, 0.1078], ["Si", 0.3333, 0.3333, 0.1078], ["Si", 0.5, 0.6667, 0.1078], ["Si", 0.5, 0.1667, 0.1078], ["Si", 0.6667, 0.5, 0.1078], ["Si", 0.8333, 0.8333, 0.1078], ["Si", 0.6667, 1.0, 0.1078], ["Si", 0.8333, 0.3333, 0.1078], ["Si", 0.0, 0.6667, 0.1078], ["Si", 0.0, 0.1667, 0.1078], ["C", 0.1667, 0.6667, 0.1213], ["C", 0.3333, 0.0, 0.1213], ["C", 0.1667, 0.1667, 0.1213], ["C", 0.3333, 0.5, 0.1213], ["C", 0.5, 0.8333, 0.1213], ["C", 0.5, 0.3333, 0.1213], ["C", 0.6667, 0.6667, 0.1213], ["C", 0.8333, 0.0, 0.1213], ["C", 0.6667, 0.1667, 0.1213], ["C", 0.8333, 0.5, 0.1213], ["C", 0.0, 0.8333, 0.1213], ["C", 0.0, 0.3333, 0.1213], ["Si", 0.1667, 0.6667, 0.1617], ["Si", 0.3333, 0.0, 0.1617], ["Si", 0.1667, 0.1667, 0.1617], ["Si", 0.3333, 0.5, 0.1617], ["Si", 0.5, 0.8333, 0.1617], ["Si", 0.5, 0.3333, 0.1617], ["Si", 0.6667, 0.6667, 0.1617], ["Si", 0.8333, 0.0, 0.1617], ["Si", 0.6667, 0.1667, 0.1617], ["Si", 0.8333, 0.5, 0.1617], ["Si", 0.0, 0.8333, 0.1617], ["Si", 0.0, 0.3333, 0.1617], ["C", 1.0, 0.5, 0.175], ["C", 0.1667, 0.8333, 0.175], ["C", 0.0, 0.0, 0.175], ["C", 0.1667, 0.3333, 0.175], ["C", 0.3333, 0.6667, 0.175], ["C", 0.3333, 0.1667, 0.175], ["C", 0.5, 0.5, 0.175], ["C", 0.6667, 0.8333, 0.175], ["C", 0.5, 1.0, 0.175], ["C", 0.6667, 0.3333, 0.175], ["C", 0.8333, 0.6667, 0.175], ["C", 0.8333, 0.1667, 0.175], ["Si", 1.0, 0.5, 0.2156], ["Si", 0.1667, 0.8333, 0.2156], ["Si", 0.0, 0.0, 0.2156], ["Si", 0.1667, 0.3333, 0.2156], ["Si", 0.3333, 0.6667, 0.2156], ["Si", 0.3333, 0.1667, 0.2156], ["Si", 0.5, 0.5, 0.2156], ["Si", 0.6667, 0.8333, 0.2156], ["Si", 0.5, 1.0, 0.2156], ["Si", 0.6667, 0.3333, 0.2156], ["Si", 0.8333, 0.6667, 0.2156], ["Si", 0.8333, 0.1667, 0.2156], ["C", 0.1667, 0.6667, 0.2291], ["C", 0.3333, 0.0, 0.2291], ["C", 0.1667, 0.1667, 0.2291], ["C", 0.3333, 0.5, 0.2291], ["C", 0.5, 0.8333, 0.2291], ["C", 0.5, 0.3333, 0.2291], ["C", 0.6667, 0.6667, 0.2291], ["C", 0.8333, 0.0, 0.2291], ["C", 0.6667, 0.1667, 0.2291], ["C", 0.8333, 0.5, 0.2291], ["C", 0.0, 0.8333, 0.2291], ["C", 0.0, 0.3333, 0.2291], ["H", 0.1667, 0.6667, 0.252], ["H", 0.3333, 0.0, 0.252], ["H", 0.1667, 0.1667, 0.252], ["H", 0.3333, 0.5, 0.252], ["H", 0.5, 0.8333, 0.252], ["H", 0.5, 0.3333, 0.252], ["H", 0.6667, 0.6667, 0.252], ["H", 0.8333, 0.0, 0.252], ["H", 0.6667, 0.1667, 0.252], ["H", 0.8333, 0.5, 0.252], ["H", 0.0, 0.8333, 0.252], ["H", 0.0, 0.3333, 0.252], ["O", 0.004, 0.9649, 0.6868], ["O", 0.2462, 0.4898, 0.8393], ["Hf", 0.5357, 0.5766, 0.7592], ["O", 0.4025, 0.0225, 0.8537], ["Hf", 0.2035, 0.7153, 0.9388], ["O", 0.9265, 0.3136, 0.8342], ["O", 0.5758, 0.6451, 0.8433], ["Hf", 0.547, 0.277, 0.7158], ["O", 0.6642, 0.3381, 0.6206], ["O", 0.5022, 0.3941, 0.741], ["Y", 0.5373, 0.9451, 0.8825], ["O", 0.3475, 0.9012, 0.758], ["O", 0.7384, 0.0528, 0.9171], ["O", 0.5287, 0.8838, 0.6745], ["Hf", 0.2836, 0.9183, 0.8203], ["O", 0.5868, 0.1188, 0.7319], ["O", 0.1181, 0.5383, 0.9146], ["O", 0.3885, 0.582, 0.7334], ["O", 0.0828, 0.7862, 0.9104], ["Hf", 0.0762, 0.5029, 0.8198], ["Hf", 0.6631, 0.049, 0.6974], ["O", 0.6575, 0.3171, 0.8285], ["O", 0.121, 0.3749, 0.7904], ["O", 0.9476, 0.9747, 0.9004], ["Hf", 0.9784, 0.3276, 0.7612], ["O", 0.2556, 0.7134, 0.8093], ["Hf", 0.5551, 0.9625, 0.7656], ["O", 0.6655, 0.8318, 0.9648], ["O", 0.4386, 0.2821, 0.6755], ["Hf", 0.9794, 0.2702, 0.6527], ["O", 0.0738, 0.5912, 0.86], ["O", 0.1735, 0.8542, 0.9651], ["O", 0.5243, 0.0081, 0.8049], ["O", 0.3417, 0.7789, 0.9065], ["Hf", 0.1383, 0.14, 0.7111], ["O", 0.2619, 0.0646, 0.7939], ["O", 0.33, 0.6807, 0.965], ["Hf", 0.7206, 0.4973, 0.9382], ["O", 0.0301, 0.2796, 0.9], ["O", 0.0763, 0.1443, 0.845], ["Hf", 0.5197, 0.1873, 0.6441], ["O", 0.7642, 0.6799, 0.9146], ["O", 0.7644, 0.4411, 0.7173], ["O", 0.2979, 0.1115, 0.7247], ["Hf", 0.9891, 0.3544, 0.9351], ["O", 0.4106, 0.7554, 0.8554], ["Hf", 0.7731, 0.8836, 0.9283], ["O", 0.2159, 0.663, 0.6874], ["O", 0.3361, 0.6804, 0.6246], ["Hf", 0.1427, 0.6576, 0.6473], ["O", 0.8398, 0.1794, 0.621], ["Y", 0.4281, 0.206, 0.8782], ["O", 0.4353, 0.4932, 0.7974], ["Hf", 0.6228, 0.4859, 0.8267], ["O", 0.9706, 0.9855, 0.9621], ["O", 0.8337, 0.6515, 0.9662], ["O", 0.169, 0.3458, 0.9603], ["Hf", 0.6513, 0.1558, 0.9396], ["O", 0.0132, 0.9966, 0.7417], ["O", 0.5076, 0.0095, 0.9658], ["Hf", 0.3479, 0.3616, 0.9339], ["O", 0.2641, 0.1913, 0.9081], ["O", 0.768, 0.589, 0.8606], ["O", 0.1047, 0.8537, 0.8448], ["Hf", 0.9876, 0.7114, 0.8724], ["O", 0.7835, 0.1639, 0.7781], ["O", 0.4902, 0.5117, 0.6225], ["O", 0.3902, 0.5414, 0.6731], ["O", 0.9931, 0.9884, 0.623], ["Hf", 0.9648, 0.5689, 0.7034], ["O", 0.8295, 0.6762, 0.6206], ["Hf", 0.4278, 0.6695, 0.8181], ["O", 0.7302, 0.7726, 0.676], ["O", 0.162, 0.8226, 0.6222], ["O", 0.7, 0.9403, 0.7299], ["O", 0.5233, 0.1184, 0.9073], ["O", 0.3472, 0.1955, 0.6224], ["O", 0.8101, 0.3745, 0.9233], ["O", 0.0464, 0.7955, 0.7854], ["Hf", 0.8924, 0.6327, 0.7666], ["O", 0.9964, 0.4391, 0.6724], ["Hf", 0.7248, 0.1803, 0.8211], ["O", 0.6264, 0.2003, 0.6793], ["Hf", 0.5947, 0.6071, 0.8856], ["O", 0.5388, 0.7708, 0.7805], ["O", 0.1628, 0.3278, 0.6229], ["Hf", 0.536, 0.731, 0.6539], ["O", 0.6203, 0.7944, 0.8976], ["Y", 0.2404, 0.2797, 0.8164], ["O", 0.3746, 0.5107, 0.9007], ["O", 0.0557, 0.4909, 0.7309], ["Hf", 0.3403, 0.3617, 0.6501], ["Hf", 0.8314, 0.8658, 0.7181], ["O", 0.7349, 0.0584, 0.8539], ["O", 0.6643, 0.8296, 0.6209], ["Hf", 0.9363, 0.1193, 0.873], ["Hf", 0.9115, 0.8234, 0.6515], ["O", 0.9897, 0.6966, 0.6679], ["O", 0.745, 0.694, 0.7418], ["O", 0.5453, 0.4109, 0.91], ["O", 0.86, 0.1265, 0.6822], ["O", 0.8429, 0.1988, 0.9653], ["O", 0.429, 0.3474, 0.8451], ["O", 0.1639, 0.2895, 0.6778], ["O", 0.1087, 0.2895, 0.7322], ["O", 0.3191, 0.1843, 0.9625], ["O", 0.0234, 0.5231, 0.965], ["Hf", 0.1903, 0.946, 0.7571], ["Hf", 0.2287, 0.4974, 0.7073], ["O", 0.6516, 0.3226, 0.9666], ["O", 0.0133, 0.737, 0.7301], ["O", 0.5154, 0.4904, 0.9627], ["O", 0.4956, 0.0205, 0.6215], ["Y", 0.1301, 0.9923, 0.932], ["Hf", 0.2598, 0.5948, 0.8805], ["O", 0.9454, 0.485, 0.783], ["O", 0.7081, 0.5677, 0.7887], ["O", 0.0193, 0.4961, 0.6202]]}, "structure_after_r2scan": {"lattice_angstrom": [[9.228, 5.328, 0.0], [-9.228, 5.328, 0.0], [0.0, 0.0, 46.723]], "sites_fractional": [["Si", 0.001, 0.4978, 0.5852], ["Si", 0.1633, 0.8295, 0.5873], ["Si", 0.0001, 0.9975, 0.5879], ["Si", 0.1666, 0.332, 0.5867], ["Si", 0.3338, 0.6671, 0.587], ["Si", 0.3356, 0.1677, 0.5863], ["Si", 0.5018, 0.5022, 0.5865], ["Si", 0.6667, 0.8326, 0.5864], ["Si", 0.499, 0.9985, 0.587], ["Si", 0.6682, 0.3331, 0.5867], ["Si", 0.831, 0.6661, 0.5869], ["Si", 0.8341, 0.1653, 0.5868], ["C", 0.1677, 0.6671, 0.5729], ["C", 0.3312, 0.9981, 0.5741], ["C", 0.1671, 0.1655, 0.574], ["C", 0.3332, 0.4995, 0.5738], ["C", 0.4999, 0.8334, 0.5736], ["C", 0.5017, 0.3347, 0.5733], ["C", 0.6662, 0.6661, 0.5729], ["C", 0.8345, 0.999, 0.5737], ["C", 0.6668, 0.1655, 0.5736], ["C", 0.8333, 0.4997, 0.5737], ["C", 0.9995, 0.832, 0.5735], ["C", 0.0008, 0.3311, 0.5728], ["Si", 0.1671, 0.6672, 0.5326], ["Si", 0.3324, 0.9993, 0.533], ["Si", 0.1664, 0.1661, 0.533], ["Si", 0.3331, 0.4999, 0.5329], ["Si", 0.4999, 0.8334, 0.5329], ["Si", 0.5004, 0.3338, 0.5328], ["Si", 0.6665, 0.6664, 0.5326], ["Si", 0.8337, 0.9997, 0.533], ["Si", 0.6668, 0.1663, 0.533], ["Si", 0.833, 0.4999, 0.5329], ["Si", 0.9999, 0.8331, 0.533], ["Si", 0.0003, 0.3326, 0.5326], ["C", 0.1667, 0.5, 0.5193], ["C", 0.3333, 0.8333, 0.5193], ["C", 0.1667, 1.0, 0.5193], ["C", 0.3333, 0.3333, 0.5193], ["C", 0.5, 0.6667, 0.5193], ["C", 0.5, 0.1667, 0.5193], ["C", 0.6667, 0.5, 0.5193], ["C", 0.8333, 0.8333, 0.5193], ["C", 0.6667, 1.0, 0.5193], ["C", 0.8333, 0.3333, 0.5193], ["C", 0.0, 0.6667, 0.5193], ["C", 0.0, 0.1667, 0.5193], ["Si", 0.1667, 0.5, 0.4787], ["Si", 0.3333, 0.8333, 0.4787], ["Si", 0.1667, 1.0, 0.4787], ["Si", 0.3333, 0.3333, 0.4787], ["Si", 0.5, 0.6667, 0.4787], ["Si", 0.5, 0.1667, 0.4787], ["Si", 0.6667, 0.5, 0.4787], ["Si", 0.8333, 0.8333, 0.4787], ["Si", 0.6667, 1.0, 0.4787], ["Si", 0.8333, 0.3333, 0.4787], ["Si", 0.0, 0.6667, 0.4787], ["Si", 0.0, 0.1667, 0.4787], ["C", 0.1667, 0.6667, 0.4652], ["C", 0.3333, 0.0, 0.4652], ["C", 0.1667, 0.1667, 0.4652], ["C", 0.3333, 0.5, 0.4652], ["C", 0.5, 0.8333, 0.4652], ["C", 0.5, 0.3333, 0.4652], ["C", 0.6667, 0.6667, 0.4652], ["C", 0.8333, 0.0, 0.4652], ["C", 0.6667, 0.1667, 0.4652], ["C", 0.8333, 0.5, 0.4652], ["C", 0.0, 0.8333, 0.4652], ["C", 0.0, 0.3333, 0.4652], ["Si", 0.1667, 0.6667, 0.4248], ["Si", 0.3333, 0.0, 0.4248], ["Si", 0.1667, 0.1667, 0.4248], ["Si", 0.3333, 0.5, 0.4248], ["Si", 0.5, 0.8333, 0.4248], ["Si", 0.5, 0.3333, 0.4248], ["Si", 0.6667, 0.6667, 0.4248], ["Si", 0.8333, 0.0, 0.4248], ["Si", 0.6667, 0.1667, 0.4248], ["Si", 0.8333, 0.5, 0.4248], ["Si", 0.0, 0.8333, 0.4248], ["Si", 0.0, 0.3333, 0.4248], ["C", 1.0, 0.5, 0.4115], ["C", 0.1667, 0.8333, 0.4115], ["C", 0.0, 0.0, 0.4115], ["C", 0.1667, 0.3333, 0.4115], ["C", 0.3333, 0.6667, 0.4115], ["C", 0.3333, 0.1667, 0.4115], ["C", 0.5, 0.5, 0.4115], ["C", 0.6667, 0.8333, 0.4115], ["C", 0.5, 1.0, 0.4115], ["C", 0.6667, 0.3333, 0.4115], ["C", 0.8333, 0.6667, 0.4115], ["C", 0.8333, 0.1667, 0.4115], ["Si", 1.0, 0.5, 0.371], ["Si", 0.1667, 0.8333, 0.371], ["Si", 0.0, 0.0, 0.371], ["Si", 0.1667, 0.3333, 0.371], ["Si", 0.3333, 0.6667, 0.371], ["Si", 0.3333, 0.1667, 0.371], ["Si", 0.5, 0.5, 0.371], ["Si", 0.6667, 0.8333, 0.371], ["Si", 0.5, 1.0, 0.371], ["Si", 0.6667, 0.3333, 0.371], ["Si", 0.8333, 0.6667, 0.371], ["Si", 0.8333, 0.1667, 0.371], ["C", 0.1667, 0.6667, 0.3575], ["C", 0.3333, 0.0, 0.3575], ["C", 0.1667, 0.1667, 0.3575], ["C", 0.3333, 0.5, 0.3575], ["C", 0.5, 0.8333, 0.3575], ["C", 0.5, 0.3333, 0.3575], ["C", 0.6667, 0.6667, 0.3575], ["C", 0.8333, 0.0, 0.3575], ["C", 0.6667, 0.1667, 0.3575], ["C", 0.8333, 0.5, 0.3575], ["C", 0.0, 0.8333, 0.3575], ["C", 0.0, 0.3333, 0.3575], ["H", 0.1667, 0.6667, 0.3346], ["H", 0.3333, 0.0, 0.3346], ["H", 0.1667, 0.1667, 0.3346], ["H", 0.3333, 0.5, 0.3346], ["H", 0.5, 0.8333, 0.3346], ["H", 0.5, 0.3333, 0.3346], ["H", 0.6667, 0.6667, 0.3346], ["H", 0.8333, 0.0, 0.3346], ["H", 0.6667, 0.1667, 0.3346], ["H", 0.8333, 0.5, 0.3346], ["H", 0.0, 0.8333, 0.3346], ["H", 0.0, 0.3333, 0.3346], ["Si", 0.996, 0.5018, 0.9996], ["Si", 0.1658, 0.8341, 0.9999], ["Si", 0.9914, 0.9965, 0.999], ["Si", 0.1658, 0.3346, 0.998], ["Si", 0.3305, 0.666, 0.0006], ["Si", 0.33, 0.1676, 0.9991], ["Si", 0.4976, 0.4998, 0.0003], ["Si", 0.6621, 0.8318, 0.0003], ["Si", 0.4977, 0.9986, 0.9995], ["Si", 0.6615, 0.3292, 0.0009], ["Si", 0.8292, 0.6659, 0.0006], ["Si", 0.8326, 0.1684, 0.9993], ["C", 0.163, 0.6665, 0.0133], ["C", 0.332, 0.0015, 0.0127], ["C", 0.1615, 0.1653, 0.0118], ["C", 0.3302, 0.4987, 0.0131], ["C", 0.4967, 0.8329, 0.0135], ["C", 0.4966, 0.3316, 0.0134], ["C", 0.6638, 0.6665, 0.0137], ["C", 0.8298, 0.0007, 0.0131], ["C", 0.665, 0.1648, 0.0133], ["C", 0.8292, 0.4982, 0.0136], ["C", 0.9981, 0.8336, 0.0128], ["C", 0.9998, 0.3355, 0.0122], ["Si", 0.1657, 0.6665, 0.0537], ["Si", 0.3332, 0.0004, 0.0535], ["Si", 0.1655, 0.1665, 0.0531], ["Si", 0.3324, 0.4993, 0.0536], ["Si", 0.4995, 0.8334, 0.0538], ["Si", 0.4992, 0.3327, 0.0538], ["Si", 0.666, 0.6665, 0.0539], ["Si", 0.8328, 0.0004, 0.0536], ["Si", 0.6664, 0.166, 0.0538], ["Si", 0.8327, 0.4995, 0.0539], ["Si", 0.9998, 0.8336, 0.0536], ["Si", 0.0004, 0.3338, 0.0533], ["C", 0.1667, 0.5, 0.0672], ["C", 0.3333, 0.8333, 0.0672], ["C", 0.1667, 1.0, 0.0672], ["C", 0.3333, 0.3333, 0.0672], ["C", 0.5, 0.6667, 0.0672], ["C", 0.5, 0.1667, 0.0672], ["C", 0.6667, 0.5, 0.0672], ["C", 0.8333, 0.8333, 0.0672], ["C", 0.6667, 1.0, 0.0672], ["C", 0.8333, 0.3333, 0.0672], ["C", 0.0, 0.6667, 0.0672], ["C", 0.0, 0.1667, 0.0672], ["Si", 0.1667, 0.5, 0.1078], ["Si", 0.3333, 0.8333, 0.1078], ["Si", 0.1667, 1.0, 0.1078], ["Si", 0.3333, 0.3333, 0.1078], ["Si", 0.5, 0.6667, 0.1078], ["Si", 0.5, 0.1667, 0.1078], ["Si", 0.6667, 0.5, 0.1078], ["Si", 0.8333, 0.8333, 0.1078], ["Si", 0.6667, 1.0, 0.1078], ["Si", 0.8333, 0.3333, 0.1078], ["Si", 0.0, 0.6667, 0.1078], ["Si", 0.0, 0.1667, 0.1078], ["C", 0.1667, 0.6667, 0.1213], ["C", 0.3333, 0.0, 0.1213], ["C", 0.1667, 0.1667, 0.1213], ["C", 0.3333, 0.5, 0.1213], ["C", 0.5, 0.8333, 0.1213], ["C", 0.5, 0.3333, 0.1213], ["C", 0.6667, 0.6667, 0.1213], ["C", 0.8333, 0.0, 0.1213], ["C", 0.6667, 0.1667, 0.1213], ["C", 0.8333, 0.5, 0.1213], ["C", 0.0, 0.8333, 0.1213], ["C", 0.0, 0.3333, 0.1213], ["Si", 0.1667, 0.6667, 0.1617], ["Si", 0.3333, 0.0, 0.1617], ["Si", 0.1667, 0.1667, 0.1617], ["Si", 0.3333, 0.5, 0.1617], ["Si", 0.5, 0.8333, 0.1617], ["Si", 0.5, 0.3333, 0.1617], ["Si", 0.6667, 0.6667, 0.1617], ["Si", 0.8333, 0.0, 0.1617], ["Si", 0.6667, 0.1667, 0.1617], ["Si", 0.8333, 0.5, 0.1617], ["Si", 0.0, 0.8333, 0.1617], ["Si", 0.0, 0.3333, 0.1617], ["C", 1.0, 0.5, 0.175], ["C", 0.1667, 0.8333, 0.175], ["C", 0.0, 0.0, 0.175], ["C", 0.1667, 0.3333, 0.175], ["C", 0.3333, 0.6667, 0.175], ["C", 0.3333, 0.1667, 0.175], ["C", 0.5, 0.5, 0.175], ["C", 0.6667, 0.8333, 0.175], ["C", 0.5, 1.0, 0.175], ["C", 0.6667, 0.3333, 0.175], ["C", 0.8333, 0.6667, 0.175], ["C", 0.8333, 0.1667, 0.175], ["Si", 1.0, 0.5, 0.2156], ["Si", 0.1667, 0.8333, 0.2156], ["Si", 0.0, 0.0, 0.2156], ["Si", 0.1667, 0.3333, 0.2156], ["Si", 0.3333, 0.6667, 0.2156], ["Si", 0.3333, 0.1667, 0.2156], ["Si", 0.5, 0.5, 0.2156], ["Si", 0.6667, 0.8333, 0.2156], ["Si", 0.5, 1.0, 0.2156], ["Si", 0.6667, 0.3333, 0.2156], ["Si", 0.8333, 0.6667, 0.2156], ["Si", 0.8333, 0.1667, 0.2156], ["C", 0.1667, 0.6667, 0.2291], ["C", 0.3333, 0.0, 0.2291], ["C", 0.1667, 0.1667, 0.2291], ["C", 0.3333, 0.5, 0.2291], ["C", 0.5, 0.8333, 0.2291], ["C", 0.5, 0.3333, 0.2291], ["C", 0.6667, 0.6667, 0.2291], ["C", 0.8333, 0.0, 0.2291], ["C", 0.6667, 0.1667, 0.2291], ["C", 0.8333, 0.5, 0.2291], ["C", 0.0, 0.8333, 0.2291], ["C", 0.0, 0.3333, 0.2291], ["H", 0.1667, 0.6667, 0.252], ["H", 0.3333, 0.0, 0.252], ["H", 0.1667, 0.1667, 0.252], ["H", 0.3333, 0.5, 0.252], ["H", 0.5, 0.8333, 0.252], ["H", 0.5, 0.3333, 0.252], ["H", 0.6667, 0.6667, 0.252], ["H", 0.8333, 0.0, 0.252], ["H", 0.6667, 0.1667, 0.252], ["H", 0.8333, 0.5, 0.252], ["H", 0.0, 0.8333, 0.252], ["H", 0.0, 0.3333, 0.252], ["O", 0.0548, 0.9572, 0.6841], ["O", 0.2791, 0.4474, 0.8405], ["Hf", 0.576, 0.5464, 0.7601], ["O", 0.3949, 0.9466, 0.8489], ["Hf", 0.2455, 0.7342, 0.9354], ["O", 0.9825, 0.2582, 0.8363], ["O", 0.5999, 0.5839, 0.8447], ["Hf", 0.5753, 0.2313, 0.7202], ["O", 0.6604, 0.326, 0.6222], ["O", 0.5278, 0.36, 0.7404], ["Y", 0.5579, 0.921, 0.8786], ["O", 0.3747, 0.8535, 0.7599], ["O", 0.7204, 0.03, 0.9166], ["O", 0.5519, 0.8287, 0.6769], ["Hf", 0.261, 0.8448, 0.8173], ["O", 0.6187, 0.079, 0.7351], ["O", 0.1349, 0.5424, 0.9163], ["O", 0.4306, 0.5626, 0.7346], ["O", 0.1476, 0.8155, 0.9054], ["Hf", 0.1119, 0.4585, 0.8207], ["Hf", 0.6748, 0.0043, 0.6979], ["O", 0.724, 0.2865, 0.8222], ["O", 0.1646, 0.3366, 0.7905], ["O", 0.9652, 0.9878, 0.9046], ["Hf", 0.0274, 0.2908, 0.7603], ["O", 0.2834, 0.6635, 0.8101], ["Hf", 0.5813, 0.9084, 0.7661], ["O", 0.6635, 0.8321, 0.9657], ["O", 0.4182, 0.2372, 0.6764], ["Hf", 0.984, 0.231, 0.6534], ["O", 0.1032, 0.5516, 0.8595], ["O", 0.173, 0.8373, 0.9643], ["O", 0.5847, 0.9724, 0.8044], ["O", 0.3854, 0.7532, 0.906], ["Hf", 0.2002, 0.1207, 0.7086], ["O", 0.271, 0.0126, 0.7922], ["O", 0.3226, 0.6682, 0.966], ["Hf", 0.7971, 0.5001, 0.9392], ["O", 0.0641, 0.2876, 0.8987], ["O", 0.1491, 0.1154, 0.8507], ["Hf", 0.5223, 0.1692, 0.6457], ["O", 0.8512, 0.6433, 0.9066], ["O", 0.8057, 0.4094, 0.725], ["O", 0.3448, 0.0697, 0.7253], ["Hf", 0.008, 0.3444, 0.9353], ["O", 0.448, 0.7082, 0.8573], ["Hf", 0.787, 0.9015, 0.9317], ["O", 0.2201, 0.6051, 0.685], ["O", 0.3272, 0.6671, 0.6223], ["Hf", 0.1546, 0.6347, 0.6458], ["O", 0.8448, 0.1695, 0.6216], ["Y", 0.3482, 0.0956, 0.8726], ["O", 0.4708, 0.4458, 0.7977], ["Hf", 0.6527, 0.4284, 0.8263], ["O", 0.9725, 0.9824, 0.9635], ["O", 0.8253, 0.6582, 0.9657], ["O", 0.1634, 0.3367, 0.9618], ["Hf", 0.6419, 0.1466, 0.9356], ["O", 0.0634, 0.9692, 0.7384], ["O", 0.5034, 0.0045, 0.9643], ["Hf", 0.3922, 0.3513, 0.934], ["O", 0.2826, 0.1729, 0.9095], ["O", 0.7981, 0.5368, 0.858], ["O", 0.0979, 0.802, 0.8438], ["Hf", 0.0084, 0.6647, 0.8746], ["O", 0.8468, 0.1253, 0.7773], ["O", 0.4982, 0.5058, 0.6224], ["O", 0.4289, 0.5176, 0.6744], ["O", 0.0052, 0.9906, 0.6232], ["Hf", 0.9939, 0.5288, 0.7029], ["O", 0.827, 0.6742, 0.6218], ["Hf", 0.4592, 0.6187, 0.8207], ["O", 0.7827, 0.7543, 0.676], ["O", 0.1468, 0.8116, 0.6235], ["O", 0.7285, 0.9017, 0.7298], ["O", 0.5106, 0.0864, 0.9024], ["O", 0.3531, 0.1835, 0.6222], ["O", 0.8235, 0.3397, 0.9198], ["O", 0.0778, 0.7397, 0.7848], ["Hf", 0.9173, 0.5738, 0.7651], ["O", 0.9758, 0.3904, 0.6703], ["Hf", 0.777, 0.1389, 0.8183], ["O", 0.6192, 0.1537, 0.6816], ["Hf", 0.6469, 0.5796, 0.8869], ["O", 0.5726, 0.7232, 0.7826], ["O", 0.1701, 0.324, 0.623], ["Hf", 0.5947, 0.6996, 0.6547], ["O", 0.6698, 0.7597, 0.9016], ["Y", 0.2774, 0.2308, 0.8133], ["O", 0.4083, 0.4837, 0.9], ["O", 0.0884, 0.4477, 0.7292], ["Hf", 0.3445, 0.3418, 0.6488], ["Hf", 0.8706, 0.8421, 0.7172], ["O", 0.7754, 0.0254, 0.8547], ["O", 0.6619, 0.8241, 0.6211], ["Hf", 0.9898, 0.1241, 0.8709], ["Hf", 0.9722, 0.819, 0.6492], ["O", 0.0138, 0.6733, 0.6703], ["O", 0.7851, 0.6697, 0.7412], ["O", 0.5965, 0.4181, 0.9181], ["O", 0.8688, 0.0842, 0.6827], ["O", 0.8399, 0.1814, 0.9636], ["O", 0.4597, 0.2696, 0.8417], ["O", 0.1791, 0.2731, 0.6778], ["O", 0.1721, 0.2637, 0.7323], ["O", 0.3237, 0.1732, 0.9637], ["O", 0.9866, 0.5046, 0.9635], ["Hf", 0.213, 0.8935, 0.7542], ["Hf", 0.2725, 0.4703, 0.7081], ["O", 0.6613, 0.3202, 0.9653], ["O", 0.0558, 0.6997, 0.7308], ["O", 0.4905, 0.4891, 0.9658], ["O", 0.4912, 0.0058, 0.6222], ["Y", 0.1364, 0.9857, 0.9342], ["Hf", 0.2865, 0.5595, 0.8828], ["O", 0.9844, 0.4383, 0.7832], ["O", 0.7412, 0.5248, 0.7879], ["O", 0.0118, 0.4941, 0.6197]]}, "definitions": "The barrier for holes is the channel's valence edge less the insulator's, and that for electrons is the insulator's conduction edge less the channel's. By our own rule, the glass's valence edge passes over one filled level for every 20 anions, which in oxides usually puts it 0.2 to 0.7 eV under the highest, and with nitrogen can put it further. Its conduction edge passes over up to as many empty levels that are spread over fewer than ten atoms.", "run_times": ["r²SCAN and HSE06 on the channel's crystal (8 atoms): 8 s on 16 vCPUs (Intel Xeon).", "melt, quench and vibrations of the glass with PET-MAD, 6 runs (106 atoms): 2,317 to 2,906 s each on 4 vCPUs (AMD EPYC).", "r²SCAN relaxation of the glass in the DFT code, 6 runs (106 atoms): 122 to 735 s each on 16 vCPUs (AMD EPYC, Intel Xeon).", "levels of the glass in the DFT code, once with HSE06 and twice with dielectric-dependent PBE0, 6 runs (106 atoms): 489 to 1,132 s each on 16 vCPUs (AMD EPYC, Intel Xeon).", "melt and quench of the insulator on the channel with PET-MAD, 10 runs (286 atoms): 1,287 to 5,938 s each on 16 vCPUs (AMD EPYC).", "r²SCAN relaxation of the stack in the DFT code, 10 runs (382 atoms): 294 to 981 s each on 16 vCPUs (AMD EPYC, Intel Xeon)."]}